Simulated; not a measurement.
{"formula": "Sr2(CN2)Br2", "space_group": "C2/m", "property": "electric field gradients and quadrupole couplings", "method": {"name": "r²SCAN", "program": "dft", "known_error": "In our tests on 74 crystals, 83 quadrupole couplings of various elements lay typically 10% from the measured ones, and within 25% four times in five, though small ones can be far off."}, "notes": ["The gradients are for atoms at rest. Vzz is the tensor's principal value of largest size. A coupling is the size of eQVzz/h, for the isotope's tabulated quadrupole moment Q (Stone, IAEA, INDC(NDS)-0833, 2021).", "The remaining notes are on the crystal's structure and ground state.", "The gap in r²SCAN is typically 20 to 30% too narrow, by our tests."], "structure": {"cell": {"a": 9.942, "b": 4.347, "c": 7.534, "beta": 97.22}, "sites": [["Sr", "4i", 0.3187, 0, 0.2138], ["C", "2a", 0, 0, 0], ["N", "4i", 0.114, 0, 0.9526], ["Br", "4i", 0.3706, 0, 0.6507]], "relaxed_in": "r²SCAN", "starting_structure": "a calculated one, made by putting other elements into a structure from the Materials Project or the Crystallography Open Database and relaxing it with the learned potential PET-OMat"}, "values": {"sites": {"Sr": {"Vzz_1e21_V_per_m2": 2.58, "asymmetry": 0.78, "isotope": "87Sr", "quadrupole_coupling_size_MHz": 19.1, "highest_NQR_line_MHz": 3.01}, "C": {"Vzz_1e21_V_per_m2": -4.21, "asymmetry": 0.05}, "N": {"Vzz_1e21_V_per_m2": 1.39, "asymmetry": 0.2, "isotope": "14N", "quadrupole_coupling_size_MHz": 0.686, "highest_NQR_line_MHz": 0.548}, "Br": {"Vzz_1e21_V_per_m2": 1.88, "asymmetry": 0.63, "Vzz_axis": "along a", "isotope": "79Br", "quadrupole_coupling_size_MHz": 14.0, "highest_NQR_line_MHz": 7.48}}}, "ground_state": {"method": "r²SCAN", "program": "dft", "energy_above_hull_meV_per_atom": 0, "magnetic_order": "none"}, "notes_on_the_results": {"notes": ["By Löwdin's projections, Br's p orbital along the axis of Vzz holds 1.80 electrons, and the two across it 1.82 each on average. These counts move charge from anions to cations, so they compare only between sites with like neighbours, and to about 0.03 electron. In our tests an imbalance of under 0.2 electron followed the gradient poorly."]}, "run_times": {"this_property": ["r²SCAN single point with electric field gradients (7 atoms, 240 k-points): 13 s on 4 vCPUs (Intel Xeon).", "r²SCAN single point (7 atoms, 240 k-points): 28 s on 4 vCPUs (Intel Xeon).", "Together these used 2.7 vCPU-minutes."]}}